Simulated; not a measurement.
{"formula": "Cu2ZnGeTe4", "space_group": "I-4", "property": "point defect", "of": {"defect": "Ge vacancy"}, "method": {"name": "r²SCAN+rVV10 supercell at one k-point, searched from several starting structures in PBEsol, corrected for its size, and set against HSE06's band edges", "program": "VASP 6.6.1, with our DFT code for the band edges and the permittivity, and pydefect 0.10.1 for the correction", "known_error": "This sort of defect wasn't checked systematically, but donors' levels deeper than 0.1 eV were 0.4 eV from measured ones on average, and anion vacancies' 0.6 eV; formation energies were 0.5 eV off for Schottky and Frenkel pairs, nearly all in halides, and a like calculation of neutral oxygen vacancies was 0.8 eV off; those tests had no host whose gap r²SCAN closes."}, "notes": ["At a charge of −2 or above, the vacancy's holes can bond the anions around it in many ways. So further starting structures brought those anions together, or moved one towards the empty site. The most promising new structures, if any, were also relaxed in r²SCAN+rVV10, and count where it finds them clearly lower. A still lower one isn't ruled out.", "The remaining notes are on the crystal's structure and ground state.", "r²SCAN+rVV10 puts Cu's and Ag's filled d levels too high, so such a compound's gap is typically 0.6 to 1.1 eV too narrow, and can close."], "caution": "Some of these results are doubtful; see the notes after them.", "values": {"host_band_gap_eV": 0.55, "stable_charges": [-1, -2], "further_charges_may_be_stable": true, "transition_levels": [{"charges": "-1/-2", "above_valence_band_eV": null, "below_conduction_band_eV": null}], "formation_energy_with_fermi_level_at_valence_band_top_eV": {"-1": null, "-2": 2.32, "-3": 3.27}, "formation_energy_with_fermi_level_in_mid_gap_eV": 1.78, "growth_for_these_energies": {"favours_the_defect": "most", "chemical_potentials_from_elements_at_0_K_eV": {"Ge": -0.14}, "in_equilibrium_with": ["the phases into which the crystal would decompose, in its place", "elemental Te", "solid GeTe from Alexandria"]}, "opposite_growth": {"chemical_potentials_from_elements_at_0_K_eV": {"Ge": 0.0}, "in_equilibrium_with": ["the phases into which the crystal would decompose, in its place", "elemental Ge"], "adds_to_formation_energy_eV": 0.14}}, "structure": {"cell": {"a": 5.991, "c": 11.923}, "sites": [["Cu", "2a", 0, 0, 0], ["Cu", "2c", 0, 0.5, 0.25], ["Zn", "2b", 0, 0, 0.5], ["Ge", "2d", 0, 0.5, 0.75], ["Te", "8g", 0.239, 0.2491, 0.1236]], "relaxed_in": "r²SCAN+rVV10", "starting_structure": "a calculated one from the Materials Project"}, "ground_state": {"method": "r²SCAN+rVV10", "program": "our DFT code", "energy_above_hull_meV_per_atom": 11, "magnetic_order": "none"}, "notes_on_the_results": {"notes": ["Charges from +2 to −4 were calculated, in a supercell of 48 atoms whose images lie 11.2 Å apart. There, at one mean-value k-point, away from Γ, VASP relaxed 34 defect structures with PBEsol, and then, with r²SCAN+rVV10, the best at each charge that the defect held. A relaxation stops, often at its first step in the second functional, once it is predicted to gain under 4 meV more in the first or 8 meV in the second, and that gain is counted. One that runs out of steps may have up to 50 meV left. The size correction (after Kumagai and Oba) uses a static permittivity of 14.5 to 14.8 by axis, from our DFT code's perturbation theory with r²SCAN. That functional gives this crystal a direct gap of only 0.22 eV, so the permittivity is a rough one, from a coarse k-mesh that avoids the points of high symmetry.", "Aligned by the mean electrostatic potential, HSE06's valence-band top lies 0.38 eV below r²SCAN+rVV10's, and its conduction-band bottom 0.12 eV above r²SCAN+rVV10's, whose gap is 0.05 eV with the supercell's settings. Since its bands meet or nearly do, r²SCAN+rVV10's edges needn't be the same states as HSE06's, so whatever rests on them is rough. Spin–orbit coupling is left out, and may narrow that gap by up to a few tenths of an eV. Unless it is said below, a deep level stays put while those edges move, so its depth changes by that edge's shift.", "The level (−1/−2) isn't settled: at a charge of −1, not every starting structure settled in the search for a distortion that traps its hole. It isn't known whether the defect can turn positive.", "At a charge of −2, its 4 nearest Te (at first 2.64 Å away) move about 0.2 Å inwards.", "At a charge of +2 it or the atoms near it can rearrange, but the best such structure that was found misses being stable by 0.05 eV where it comes nearest: one Te atom nearby moves 2.3 Å, into the empty site, and then has 3 Te at 2.87 to 2.90 Å.", "These energies put the crystal 11 meV per atom above its competing phases of other formulas, which is within the functional's error, so it is taken as level with them, which narrows the chemical potentials' range or fixes them.", "These further numbers aren't settled. By r²SCAN+rVV10's own states, at +2, +1, 0, −1, −2, −3 and −4, (−1/−2) lies 0.10 eV inside the valence band, (0/−1) lies 0.06 eV inside the valence band and (+2/−2) lies 0.01 eV above the valence-band top. A carrier in a wide orbital is counted from its band edge there, and moves with it from r²SCAN to HSE06. The energy of so spread a hole depends on the cell. At its one k-point, the perfect crystal's highest filled level lies 0.17 eV below the valence-band top.", "With the Fermi level at the conduction-band bottom, Zn on Ge's site and a distant vacancy of Zn together cost 1.0 eV less, so there this vacancy may turn into such a pair. Whether a charge more positive than −1 is stable isn't known, since that turns on an energy that this method can't give.", "These numbers aren't settled, and are only for information. With the Fermi level at the valence-band top, the formation energy came out at 2.27 eV at a charge of +2, 2.56 eV at +1, 2.22 eV or less at 0 and 2.24 eV or less at −1. A bound isn't a run's energy, but that of the next charge with a weakly bound carrier added.", "With the Fermi level at the valence-band top, the formation energy is 4.78 eV at a charge of −4. By these runs that charge is never stable, and in a larger cell the defect may not keep it.", "The size correction reaches 1.7 eV, so the energy at a charge of −3 is less sure. Only the nearest neighbours are listed, so longer bonds may be left out."]}, "run_times": {"this_property": ["Our DFT code, r²SCAN single point, 2 runs (8 atoms): 10 s (4×4×4 k-mesh) and 24 s (432 k-points) on 4 vCPUs (AMD EPYC).", "Our DFT code, r²SCAN single point with band energies (8 atoms, 200 k-points, bands at 162 k-points): 18 s on 16 vCPUs (AMD EPYC).", "Our DFT code, r²SCAN single point with band energies, 3 runs (8 atoms): from 11 s (5×5×5 k-mesh, bands at 4 k-points) to 15 s (200 k-points, bands at 3 k-points) on 4 vCPUs (AMD EPYC), summing to 41 s.", "Our DFT code, HSE06 single point with band energies, 2 runs (8 atoms, 75 k-points, bands at 3 k-points): 68 to 72 s each on 16 vCPUs (AMD EPYC).", "Our DFT code, HSE06 single point (8 atoms, 75 k-points): 43 s on 16 vCPUs (AMD EPYC).", "Our DFT code, r²SCAN DFPT permittivity and Born charges with their ground state (8 atoms, 4×4×4 k-mesh): 3.2 min on 16 vCPUs (AMD EPYC).", "Our DFT code, r²SCAN DFPT Γ-point phonons with their ground state (8 atoms, 4×4×4 k-mesh): 11 min on 16 vCPUs (AMD EPYC).", "pydefect, finite-size charge corrections, 30 runs: 2 to 3 s each on 4 vCPUs, summing to 77 s.", "Its runs, timed or not, include those on the perfect crystal, and any on an element, but not those behind its hull of competing phases."]}}